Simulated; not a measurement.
{"formula": "BaSr2AgCl8", "space_group": "P-1", "property": "relaxed structure and formation energy", "method": {"name": "r²SCAN+rVV10", "program": "dft"}, "notes": ["A learned potential took the relaxation's first steps, and DFT finished it. No distortion of lower symmetry was looked for, except any that an order of spins or orbitals brings, so the crystal may be unstable against one.", "The hull is built from a list of measured and predicted phases of these elements, in the same method. Most of those were relaxed by a learned potential and then loosely by DFT, which in a few left the potential's cell as it was.", "In our tests the cohesive energies of 22 transition metals missed by 0.4 eV per atom on average, and a compound carries its elements' errors in proportion.", "A label such as Cl1 counts that element's sites, in the structure's order.", "Our list of phases has no other structure of this formula, so none was compared.", "Its gap is called direct or indirect in the zone of the magnetic cell, which is twice as large as the crystal's primitive cell and folds its bands.", "Without a U, the gap in r²SCAN+rVV10 of a compound with moments on an open d shell can be several times too narrow.", "r²SCAN+rVV10 can choose the wrong magnetic order, or give one to a crystal that really has none."], "caution": "Some of these results are doubtful; see the notes after them.", "values": {"formation_energy_eV_per_atom": -2.308, "energy_above_hull_meV_per_atom": 61, "cohesive_energy_eV_per_atom": 3.96, "band_gap_eV": 0.67, "gap_is_direct": false, "least_direct_gap_eV": 0.7, "density_g_per_cm3": 3.44, "volume_Å3_per_atom": 28.29, "magnetic_order": "antiferromagnetic", "kind_of_order_is_decided_in_this_method": false, "net_moment_μB_per_formula_unit": 0.0, "dimensions_of_bonding": 3, "is_polar": false, "nearest_neighbours_Å": {"Ag–Cl": 2.44, "Sr–Cl": 2.88, "Ba–Cl": 3.01}, "neighbours": {"Ag": "4 Cl (2 at 2.44 and 2 at 2.52 Å) [AgCl₄ square, angles 85 to 95°]", "Ba": "8 Cl at 3.01 to 3.21 Å [BaCl₈ cube]", "Sr": "8 Cl at 2.88 to 3.21 Å [SrCl₈ cube]", "Cl1": "2 Sr at 2.88 and 2.90 Å and 1 Ba at 3.09 Å", "Cl2": "1 Ag at 2.44 Å, 2 Sr at 3.14 and 3.21 Å and 1 Ba at 3.21 Å", "Cl3": "1 Ag at 2.52 Å and 2 Sr at 2.96 and 3.15 Å", "Cl4": "2 Sr at 2.98 and 3.10 Å and 2 Ba at 3.01 and 3.20 Å"}, "lowest_mixture_of_other_formulas": [{"formula": "Ba2SrCl6", "space_group": "P-62m", "share_of_atoms": 0.375, "formation_energy_eV_per_atom": -3.001, "structure_is_by_analogy": true}, {"formula": "SrCl2", "space_group": "Pnma", "share_of_atoms": 0.375, "formation_energy_eV_per_atom": -2.932, "structure_is_by_analogy": true}, {"formula": "Ag3Cl5", "space_group": "C2/m", "share_of_atoms": 0.222, "formation_energy_eV_per_atom": -0.621, "structure_is_by_analogy": true}, {"formula": "Cl2", "space_group": "Cmce", "share_of_atoms": 0.028, "formation_energy_eV_per_atom": -0.207, "structure_is_from": "the Materials Project"}], "energy_above_that_mixture_meV_per_atom": 61}, "structure": {"cell": {"a": 4.971, "b": 7.015, "c": 9.894, "alpha": 82.7, "beta": 88.28, "gamma": 82.88}, "sites": [["Ag", "1a", 0, 0, 0], ["Ba", "1b", 0, 0, 0.5], ["Sr", "2i", 0.4957, 0.5284, 0.241], ["Cl", "2i", 0.0302, 0.3159, 0.2536], ["Cl", "2i", 0.0439, 0.1863, 0.777], ["Cl", "2i", 0.425, 0.77, 0.9734], ["Cl", "2i", 0.4764, 0.2636, 0.5161]], "relaxed_in": "r²SCAN+rVV10", "before_relaxation": {"source": "a calculated one from the Alexandria database", "space_group": "P-1", "cell": {"a": 5.05, "b": 7.193, "c": 10.15, "alpha": 81.87, "beta": 88.29, "gamma": 82.75}, "sites": [["Ag", "1a", 0, 0, 0], ["Ba", "1b", 0, 0, 0.5], ["Sr", "2i", 0.492, 0.5326, 0.244], ["Cl", "2i", 0.0259, 0.3282, 0.2623], ["Cl", "2i", 0.0425, 0.1776, 0.7762], ["Cl", "2i", 0.413, 0.7624, 0.9761], ["Cl", "2i", 0.4795, 0.2623, 0.5199]]}}, "notes_on_the_results": {"notes": ["Through its 4 Cl, Ag shares edges with 2 Sr, and corners with 2 Ba and 4 Sr. Through its 8 Cl, Ba shares edges with 2 Ba and 8 Sr, and corners with 2 Ag. Through its 8 Cl, Sr shares edges with 1 Ag, 4 Ba and 4 Sr, and corners with 2 Ag.", "The formation energy is relative to fcc Ag, bcc Ba, fcc Sr (ferromagnetic in r²SCAN+rVV10, unlike the real metal; the moments lower that metal by about 8 meV per Sr atom) and Cl₂ molecules.", "The SrCl₂ in the mixture lies 9 meV per atom below a measured form, which is in space group Fm-3m (COD 1541509).", "The magnetic order is undecided, since the lowest states are too close to rank with confidence.", "The gap depends on the order: in r²SCAN+rVV10 and on the same k-points, another state, with a net moment of 1.0 μB per formula unit, has a gap that is 0.08 eV narrower."], "on_the_method": {"known_error": "On compounds with a large volume per atom in our tests, it missed measured formation enthalpies by 0.06 eV per atom and volumes by 1.7% on average. Its competing phases and elements may have used any of our builds. Put on one zero, their energies agreed within 0.13 meV per atom in nine of ten, but about one magnetic run in fifty ended in another state."}}, "run_times": {"relaxation_and_ground_state": ["The learned potential PET-MAD, first guess at the structure, which DFT may not use (12 atoms): 12 s on 4 vCPUs (AMD EPYC).", "r²SCAN+rVV10 single point, 17 runs (spin-polarised): from 7 s (12 atoms, 40 k-points, light settings) to 32 s (24 atoms, 64 k-points) on 16 vCPUs (Intel Xeon), summing to 4.2 min.", "r²SCAN+rVV10 single point (12 atoms, 36 k-points, light settings): 17 s on 4 vCPUs (Intel Xeon).", "r²SCAN+rVV10 relaxation (12 atoms, 64 k-points, spin-polarised, 5 steps): 29 s on 16 vCPUs (Intel Xeon).", "r²SCAN+rVV10 single point with band energies, 2 runs (24 atoms, 64 k-points, spin-polarised): 61 s (bands at 68 k-points) and 1.9 min (bands at 156 k-points) on 16 vCPUs (Intel Xeon).", "Together these used 2.1 vCPU-hours."]}}